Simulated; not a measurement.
{"property": "adsorption energy", "adsorbate": "O2", "adsorbate_name": "oxygen", "adsorbate_formula": "O2", "surface": "bare Re(0001)", "series": ["Adsorption of oxidants on bare Re(0001), changing the oxidant", "Adsorption of O2 on the close-packed faces of bare metals, changing the metal"], "definition": "The energy of the slab with one adsorbate, less those of the relaxed clean slab and the free adsorbate, so that a negative one means binding. It has no zero-point, thermal or spin–orbit term.", "method": "Plane-wave PAW DFT, with a dipole correction and Gaussian smearing of 0.2 eV, extrapolated to none. r²SCAN+rVV10 relaxed the slabs at a cutoff of 570 eV with a shifted 2×2 mesh, and their energies are single points with a Γ-centred 3×3 mesh. rev-vdW-DF2, vdW-DF2 and RPBE each relaxed the lowest structure and its references again, with no search of its own (so a looser form may be lower in it) and with the slab scaled to its own lattice, at 510 eV (570 for vdW-DF2). The free adsorbate is in a box, at Γ with 0.01 eV of smearing. The DFT code's cutoffs are the middle of a smooth edge, and its single points have its search for lower electronic states. The slab's runs have no spin, and that with the adsorbate was tested for a magnetic state.", "slab": "The slab was cut from the bulk crystal, with 4 atomic layers. The lowest 2 are held at the bulk's places. Its cell has 64 Re, and one adsorbate on one side, which is 0.95 per nm².", "search": "The learned potential PET-MAD with D3 and another learned potential proposed poses from 208 starts and 24 further moves. DFT took a few steps in 9 trials, and went on to relax 3. The search was for the whole molecule, and didn't look for its reactions, whose products may lie much lower. Starts were put in contact, so a barrier may lie between the gas and a structure here.", "known_errors": "Against 21 measured energies of atoms, CH₃, CO and NO on late transition metals, most at a higher coverage than ours, r²SCAN+rVV10 failed our check. It missed them by 0.55 eV on average (23% of their mean), always binding too strongly, and changes between like cases by 0.14 eV (38%). The other methods' errors in the energies were 20% in rev-vdW-DF2, 8% in vdW-DF2 and 8% in RPBE. For CO and NO alone r²SCAN+rVV10's error was 51%, and it put CO on another site on 4 of 5 metals where it is measured on top. Against the RPA on its own structures, on Cu, Ru, Mo and TiN, r²SCAN+rVV10 bound molecules more strongly by 0.42 eV on average (44%, in 38 cases), and atoms and radicals by 0.45 eV (12%, in 17). rev-vdW-DF2 did so by 21% and 13%. In 70 random cases, two searches that were at least as thorough as this one differed by over 0.05 eV in five (by up to 1.2 eV, or about 50%), and in a sixth only one of them found a minimum with the molecule whole. So a lower structure is missed in a few per cent or more. In 25 cases, 1.3 to 2 times the area moved the energy by 0.02 eV on average (1%), and 0.19 at most. On ten metallic faces two more held layers moved CO's and O's energies by 0.06 eV on average (2%), and by 0.13 at most.", "adsorption_energy_eV": {"r²SCAN+rVV10": -1.07, "rev-vdW-DF2": -1.19, "vdW-DF2": -1.13, "RPBE": -0.81}, "agreement": "The 4 functionals agree on the sign. They span 0.38 eV, or 36% of r²SCAN+rVV10's value.", "lower_product_from_another_start": {"about": "So in r²SCAN+rVV10 the whole adsorbate is at best metastable. The barrier to this wasn't calculated and may be high, and other products may lie lower.", "binding": "It is split into 2 × O (bonded to the surface's Re). Within the adsorbate 1 O–O bond opened.", "energy_from_the_same_zero_eV": {"r²SCAN+rVV10": -7.67, "rev-vdW-DF2": -7.4, "vdW-DF2": -7.01, "RPBE": -6.42}}, "log10_of_the_desorption_rate_per_s": {"about": "Only an estimate, which takes the binding energy for the barrier. Its prefactor of 1e15 per second is assumed, and could be off by two or three powers of ten. Each 0.1 eV of error in the energy is about another, and r²SCAN+rVV10 mostly binds too strongly, so the true rate is probably higher, and may lie outside the range. A reaction may come first.", "150 °C": {"r²SCAN+rVV10": 2, "range_over_the_functionals": [1, 5]}, "300 °C": {"r²SCAN+rVV10": 6, "range_over_the_functionals": [5, 8]}}, "in_r²SCAN+rVV10": {"geometry": {"about": "A bond here is a distance within 0.4 Å of the sum of two covalent radii, or 0.3 Å with H.", "binding": "1 of its O is bonded to 1 Re of the surface.", "bonds_to_the_surface": {"adsorbate O to surface Re": {"ang": [1.79], "bond_index_ICOBI": [1.03]}}, "height_of_its_lowest_O_over_the_outermost_Re_ang": 2.22, "its_most_changed_bonds_free_and_adsorbed_ang": {"O–O": [[1.205, 1.262]]}, "largest_move_in_the_slab_but_for_H_ang": {"Re": 0.46}, "shortest_distance_to_its_periodic_images_ang": 11.01}, "parts_of_the_energy_eV": {"straining_the_slab": 0.93, "straining_the_adsorbate": 0.11, "joining_the_two_in_those_shapes": -2.11}, "rVV10's_term_within_the_whole_eV": -0.1, "bader_charges_e": {"net_on_the_adsorbate's_atoms": -0.61, "at_its_closest_bonds_before_and_after": {"adsorbate O": [0.0, -0.45], "surface Re": [-0.08, 0.35]}}, "dipole_of_the_free_adsorbate_debye": 0.0, "work_function_clean_and_covered_eV": [5.11, 5.48], "d_band_centre_of_the_clean_site_from_the_fermi_level_eV": {"Re": -0.39}, "moments_muB": {"free_adsorbate": 2.0, "clean_slab": 0.0, "slab_with_the_adsorbate": 0.0, "of_which_on_the_adsorbate_by_hirshfeld": 0.0}, "vibrations": {"about": "Harmonic and unscaled. The slab is fixed. Modes against the surface are rough, and those under 100 cm⁻¹ aren't listed.", "free_per_cm": [1627], "adsorbed_per_cm": [1330, 489, 352, 350], "change_of_zero_point_energy_on_adsorption_eV": 0.06}, "structure": {"about": "In Å, from the slab's nearest atom, with z along the outward normal.", "cell_ang": [[11.006, 0.0, 0.0], [-5.503, 9.532, 0.0], [0.0, 0.0, 24.0]], "adsorbate": ["O 0.00 0.00 1.79", "O -0.01 0.00 3.05"], "nearest_atoms_of_the_slab": ["Re 0.00 0.00 0.00", "Re -2.75 0.00 -0.48", "Re -1.38 2.38 -0.48", "Re 1.38 -2.38 -0.48", "Re 2.75 0.00 -0.48", "Re -1.37 -2.39 -0.48", "Re 1.39 2.38 -0.48", "Re -1.36 0.78 -2.52", "Re 0.00 -1.57 -2.52", "Re 1.36 0.78 -2.52"]}}, "as_the_other_functionals_relaxed_it": {"rev-vdW-DF2": {"lattice_longer_by_percent": 0.5, "bond_from_its_O_to_Re_ang": 1.81}, "vdW-DF2": {"lattice_longer_by_percent": 3.0, "bond_from_its_O_to_Re_ang": 1.83}, "RPBE": {"lattice_longer_by_percent": 1.2, "bond_from_its_O_to_Re_ang": 1.81}}, "orbital_levels_from_the_vacuum_eV": {"about": "An empty level within 1.2 eV of the vacuum is left out.", "r²SCAN+rVV10": {"free_adsorbate": {"highest_filled": -7.38, "lowest_empty": -3.94}}}, "runs_below": "They are those on the slab with its adsorbate, and any that ran out of memory. The references' had like inputs, and are left out with their warnings. The first steps were stopped after six on purpose, which the DFT code can call a failure.", "run_times": ["relaxations with a learned potential, and not DFT (66 atoms): 16 s on one shared H100.", "search for poses with the learned potential PET-MAD-S 1.6.0 and D3 (66 atoms): 492 s on 16 vCPUs (AMD EPYC).", "r²SCAN+rVV10 first steps from several poses in the DFT code, 3 runs (66 atoms): 1,058 to 1,970 s each on 8 vCPUs (Intel Xeon).", "r²SCAN+rVV10 relaxation, 2 runs (66 atoms): 208 to 506 s each on 8 vCPUs (AMD EPYC).", "r²SCAN+rVV10 forces at displaced structures, for vibrations, in the DFT code (66 atoms): 798 s on 8 vCPUs (Intel Xeon).", "r²SCAN+rVV10 single point (66 atoms): 543 s on 16 vCPUs (AMD EPYC).", "r²SCAN+rVV10 single point (66 atoms): 537 s on 8 vCPUs (Intel Xeon).", "rev-vdW-DF2 relaxation, 2 runs (66 atoms): 98 to 188 s each on 8 vCPUs (Intel Xeon).", "rev-vdW-DF2 single point, 2 runs (66 atoms): 101 to 170 s each on 8 vCPUs (Intel Xeon).", "vdW-DF2 relaxation, 2 runs (66 atoms): 165 to 205 s each on 8 vCPUs (Intel Xeon).", "vdW-DF2 single point, 2 runs (66 atoms): 126 to 281 s each on 8 vCPUs (Intel Xeon).", "RPBE relaxation, 2 runs (66 atoms): 94 to 119 s each on 8 vCPUs (Intel Xeon).", "RPBE single point, 2 runs (66 atoms): 64 to 95 s each on 8 vCPUs (AMD EPYC, Intel Xeon)."]}